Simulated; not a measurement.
{"subject": "Diffusion of one Cu adatom at a B step (with a triangular microfacet), with W in every second site of its edge, of Cu(111)", "series": ["Cu adatoms at a B step (with a triangular microfacet) of Cu(111), with a solute in its edge, in which the solute changes"], "substrate": "The cell has Cu₉₄W₂ and one adatom, in 10.08 × 11.82 Å at 90°, and is 24.2 Å high. It was cut from the fcc crystal (a = 3.564 Å in PBEsol), with close-packed rows along x, and its lowest 48 atoms are held. The slab is the vicinal (3 3 2) face, whose straight steps have no kinks and lie only five or six rows apart. The added element's arrangement is a chosen model, and wasn't compared with others, such as mixed, clustered or misfitted ones. In PBEsol the slab's moments of over 0.3 μB are of both signs. The clean slab was relaxed in each semilocal method, also from one random shake, which found nothing lower by over 0.02 eV. No other reconstruction was tried, whatever the real face does.", "method": {"PBEsol": "Plane-wave PAW in the DFT code, with a cutoff of 420 eV (the middle of a smooth one), 3 × 3 k-points centred on Γ, Gaussian smearing of 0.15 eV extrapolated to zero, and a dipole correction. Spin is collinear, with a free moment. Each site and saddle is converged to 0.03 eV/Å on DFT's own forces, and each saddle's DFT curvature along its path is negative or nearly zero, unless a doubt says otherwise. Forces had an SCF tolerance of 1e-6 eV an atom, which is looser than the default. Each energy had the default, and the program's search for lower electronic states. In a magnetic slab that search keeps the order of the slab's moments.", "r²SCAN+rVV10": "Converged in the same way at its own lattice constant (-0.1%), with a cutoff of 450 eV. PBEsol's points didn't give its barriers, so it had a search of its own, from those paths.", "RPBE": "Converged in the same way at its own lattice constant (+3.1%), with a cutoff of 420 eV. Its points began at PBEsol's, and it had no search of its own for other sites or paths.", "search": "The learned potential PET-MAD-S v1.6.0, corrected to this case's 66 PBEsol points, proposed the structures. From 36 unlike places it found 12 sites and traced 12 paths between sites, and 5 exchanges with one surface atom, of which DFT followed the lowest if it came within about 0.6 eV of the hops. Every energy here is DFT's, but which sites a saddle joins, and the stability of each point in other directions, rest on that corrected potential.", "left_out": "The energies have no zero-point or thermal part, and no spin–orbit coupling. The cell is neutral, and the surface has no defects but those named."}, "known_errors": ["Against 5 measured barriers along steps, r²SCAN+rVV10's median error is 35% (0.27 eV), and against 10 measured Ehrlich–Schwoebel barriers it is 0.15 eV (120% of their mean size), with 0.68 eV the worst. PBEsol's are 39% and 136%, and RPBE's 30% and 98%. Always guessing the median measured value would err by 18% and 0.05 eV (44%), so both miss our marks. It was noticed afterwards that one measured descent probably counts from a trap at the step's brink. Counted so, r²SCAN+rVV10's median error falls to 0.10 eV (85%), which still misses. Real steps have kinks, at which descent can be easier. On flat faces, mostly of metals, r²SCAN+rVV10's barriers have a median error of 26% against 87 measurements, which misses our mark of 20%.", "Against 26 measured adsorption energies of metal atoms, nearly all on metals, r²SCAN+rVV10's median error is 26% (0.53 eV; always guessing the measured median gives 15%), and it binds too strongly in 21. That misses our mark of 10%.", "A harder search from other starts, begun on another potential, was made for 7 random cases of this sort (1 slower one had not ended, and may do worse). It changed none of 27 barriers by over 0.03 eV, and 1 more had a value in only one of the searches. Rearranged structures are only met by chance, and it met one over 0.1 eV below the usual search's lowest in none of those cases.", "In 4 random cases at steps, one more layer with a finer k-mesh and more vacuum changed barriers by a mean of 0.02 eV (4% of their mean size) and at most 0.05 eV, and adsorption energies by a mean of 0.01 eV (1% or less of their mean size) and at most 0.01 eV. It changed one case's Ehrlich–Schwoebel barriers by more, from +0.09 to -0.06 eV by a hop, and from -0.07 to -0.16 by exchange. Wider terraces weren't tried. "], "meanings": "An adsorption energy is from the clean slab and the free atom, and is negative where the atom binds. The terrace's hop runs along the step, between the first and second rows behind the edge's own. A barrier for descending counts from the lowest site at the brink, or from the terrace's if the brink has none. An Ehrlich–Schwoebel barrier is the descent's saddle less that of the terrace's hop. In an exchange the adatom takes the place of an atom of the edge, and pushes it out to the step's foot. Exchange on the terrace and along the foot isn't covered, though on some (100) faces it is the terrace's easier move.", "doubts": ["Some of these results are doubtful; see the notes after them."], "energies_eV": {"barrier for hopping on the terrace": {"PBEsol": 0.048, "r²SCAN+rVV10": 0.049, "RPBE": 0.048}, "barrier for hopping along the step's foot": {"PBEsol": 0.555, "r²SCAN+rVV10": 0.636, "RPBE": 0.494}, "barrier for descending by a hop": {"PBEsol": 0.207, "r²SCAN+rVV10": 0.284, "RPBE": 0.116}, "Ehrlich–Schwoebel barrier, by a hop": {"PBEsol": -0.184, "r²SCAN+rVV10": -0.012, "RPBE": -0.255}, "barrier for descending by exchange": {"PBEsol": 0.011, "r²SCAN+rVV10": 0.001, "RPBE": 0.055}, "Ehrlich–Schwoebel barrier, by exchange": {"PBEsol": -0.38, "r²SCAN+rVV10": -0.296, "RPBE": -0.317}, "energy at the step's foot, from the terrace": {"PBEsol": -1.019, "r²SCAN+rVV10": -1.007, "RPBE": -0.849}, "adsorption energy at the step's foot": {"PBEsol": -4.077, "r²SCAN+rVV10": -4.143, "RPBE": -3.136}}, "agreement_between_methods": ["The barrier for hopping along the step's foot spans 0.142 eV among these 3 methods, or 25% of their mean size.", "The adsorption energy at the step's foot spans 1.007 eV among these 3 methods, or 27% of their mean size.", "Of descent by a hop and descent by exchange, descent by exchange is lower in PBEsol, r²SCAN+rVV10 and RPBE.", "They agree on the sign of each energy that more than one of them gives."], "rates_per_second": {"about": "At 25, 100, 250 and 400 °C, for crossing one copy of that saddle from the site that its barrier counts from, by transition-state theory with no tunnelling or recrossing. Every method takes PBEsol's prefactors, which treat the adatom alone, on a held slab, as a quantum harmonic oscillator. The prefactors haven't been checked against measurements, and an error of 0.1 eV in a barrier changes a rate 49-fold at 25 °C and 5.6-fold at 400 °C.", "hopping on the terrace": {"prefactor": "2.0e12, 2.0e12, 2.0e12, 2.0e12 (from vibrations of 2.5, 2.9 and 5.8 THz at the site, and 3.6 and 5.8 THz across the saddle)", "note": "The barrier is under 3 kT from 25 °C in PBEsol, r²SCAN+rVV10 and RPBE. The motion is then no longer by separate hops, and the rate is only a scale.", "PBEsol": "3.1e11, 4.4e11, 6.8e11, 8.6e11", "r²SCAN+rVV10": "2.9e11, 4.3e11, 6.7e11, 8.5e11", "RPBE": "3.1e11, 4.4e11, 6.8e11, 8.6e11", "fastest_over_slowest": "1, 1, 1, 1"}, "hopping along the step's foot": {"prefactor": "4.0e12, 4.0e12, 4.0e12, 4.0e12 (from vibrations of 3.8, 4.3 and 6.1 THz at the site, and 4.5 and 5.6 THz across the saddle)", "PBEsol": "1.7e3, 1.3e5, 1.8e7, 2.8e8", "r²SCAN+rVV10": "7.1e1, 1.0e4, 3.0e6, 6.9e7", "RPBE": "1.8e4, 8.5e5, 6.9e7, 7.9e8", "fastest_over_slowest": "2.5e2, 83, 23, 12"}, "descending by a hop": {"prefactor": "2.4e12, 2.4e12, 2.4e12, 2.4e12 (from vibrations of 2.6, 2.9 and 6.0 THz at the site, and 3.3 and 5.9 THz across the saddle)", "note": "The barrier is under 3 kT from 250 °C in RPBE. The motion is then no longer by separate hops, and the rate is only a scale.", "PBEsol": "7.5e8, 3.8e9, 2.4e10, 6.7e10", "r²SCAN+rVV10": "3.8e7, 3.5e8, 4.4e9, 1.8e10", "RPBE": "2.6e10, 6.4e10, 1.8e11, 3.2e11", "fastest_over_slowest": "6.9e2, 1.9e2, 42, 18"}, "descending by exchange": {"prefactor": "2.0e12, 2.0e12, 2.0e12, 2.0e12 (assumed to be that for hopping on the terrace, so these rates may be tenfold off or more)", "note": "The barrier is under 3 kT from 25 °C in PBEsol, r²SCAN+rVV10 and RPBE. The motion is then no longer by separate hops, and the rate is only a scale.", "PBEsol": "1.3e12, 1.4e12, 1.5e12, 1.6e12", "r²SCAN+rVV10": "1.9e12, 1.9e12, 1.9e12, 1.9e12", "RPBE": "2.3e11, 3.6e11, 5.8e11, 7.7e11", "fastest_over_slowest": "8.2, 5.4, 3.3, 2.5"}}, "sites_and_saddles_in_PBEsol": {"terrace site": {"nearest_neighbours_A": "1 Cu at 2.33, 1 Cu at 2.34, 1 Cu at 2.37", "distance_beyond_the_edge's_row_A": -3.71, "height_over_the_edge's_row_A": 1.87, "most_displaced_atom_of_the_slab": "Cu, by 0.05 Å", "adatom's_Bader_charge_e": 0.06, "adatom's_Hirshfeld_moment_muB_along_the_top_layer's": 0.0, "change_in_the_work_function_eV": -0.26, "atoms_around_the_adatom_A": "Cu 0.00 0.00 0.00; Cu -1.27 -0.27 -1.94; Cu 1.32 -0.26 -1.92; Cu 0.04 1.88 -1.45; Cu 0.03 -2.37 -2.24; Cu -2.50 1.86 -1.46; Cu 2.54 1.86 -1.47; Cu 0.02 0.84 -3.79; Cu -2.51 -2.39 -2.28; Cu 2.54 -2.39 -2.28"}, "saddle on the terrace": {"energy_over_the_terrace_site_eV": 0.048, "nearest_neighbours_A": "1 Cu at 2.28, 1 Cu at 2.30, 1 Cu at 2.65", "distance_beyond_the_edge's_row_A": -3.27, "height_over_the_edge's_row_A": 1.85, "most_displaced_atom_of_the_slab": "Cu, by 0.11 Å", "adatom's_Bader_charge_e": 0.06, "adatom's_Hirshfeld_moment_muB_along_the_top_layer's": 0.0, "change_in_the_work_function_eV": -0.26, "adatom's_rough_share_of_the_motion_along_the_path": 0.97, "atoms_around_the_adatom_A": "Cu 0.00 0.00 0.00; Cu -0.59 1.51 -1.61; Cu 0.76 -0.74 -2.04; Cu -1.75 -0.69 -1.87; Cu 1.92 1.39 -1.47; Cu -0.52 -2.83 -2.33; Cu -3.08 1.44 -1.53; Cu 3.26 -0.71 -1.96; W 0.70 3.62 -1.20; Cu -0.53 0.41 -3.86; Cu 2.00 -2.84 -2.35"}, "site at the brink": {"energy_over_the_terrace_site_eV": -0.342, "nearest_neighbours_A": "1 Cu at 2.35, 1 Cu at 2.38, 1 W at 2.47", "distance_beyond_the_edge's_row_A": -0.71, "height_over_the_edge's_row_A": 1.9, "most_displaced_atom_of_the_slab": "Cu, by 0.12 Å", "adatom's_Bader_charge_e": -0.06, "adatom's_Hirshfeld_moment_muB_along_the_top_layer's": 0.0, "change_in_the_work_function_eV": -0.18, "atoms_around_the_adatom_A": "Cu 0.00 0.00 0.00; Cu -1.09 1.14 -1.74; Cu 0.22 -1.13 -2.08; W 1.47 1.06 -1.68; Cu -2.31 -1.08 -2.03; Cu 2.73 -1.10 -2.03; Cu -1.05 0.06 -3.97; W -3.59 1.08 -1.69; Cu 0.22 2.26 -3.52; Cu -1.05 -3.22 -2.46"}, "saddle of the descent by a hop": {"energy_over_the_terrace_site_eV": -0.135, "nearest_neighbours_A": "1 Cu at 2.34, 1 W at 2.41", "distance_beyond_the_edge's_row_A": 0.7, "height_over_the_edge's_row_A": 1.93, "most_displaced_atom_of_the_slab": "Cu, by 0.05 Å", "adatom's_Bader_charge_e": -0.11, "adatom's_Hirshfeld_moment_muB_along_the_top_layer's": 0.02, "change_in_the_work_function_eV": -0.16, "adatom's_rough_share_of_the_motion_along_the_path": 0.99, "atoms_around_the_adatom_A": "Cu 0.00 0.00 0.00; Cu -1.18 -0.32 -1.99; W 1.38 -0.32 -1.95; Cu 0.11 -2.46 -2.32; Cu 0.11 0.87 -3.78; Cu -2.42 -2.47 -2.33; W -3.68 -0.31 -1.96"}, "saddle of the descent by exchange": {"energy_over_the_terrace_site_eV": -0.331, "nearest_neighbours_A": "1 Cu at 2.31, 1 Cu at 2.34, 1 W at 2.54", "distance_beyond_the_edge's_row_A": -0.79, "height_over_the_edge's_row_A": 1.79, "most_displaced_atom_of_the_slab": "Cu, by 0.31 Å", "adatom's_Bader_charge_e": -0.05, "adatom's_Hirshfeld_moment_muB_along_the_top_layer's": 0.0, "change_in_the_work_function_eV": -0.15, "adatom's_rough_share_of_the_motion_along_the_path": 0.49, "atoms_around_the_adatom_A": "Cu 0.00 0.00 0.00; Cu 0.83 1.40 -1.64; Cu -0.54 -1.11 -1.99; W -1.71 1.07 -1.55; Cu 1.97 -0.98 -1.86; Cu -3.03 -1.05 -1.91; W 3.31 1.15 -1.57; Cu 0.74 0.13 -3.83; Cu 0.75 -3.17 -2.34; Cu -0.52 2.33 -3.42"}, "site at the step's foot": {"energy_over_the_terrace_site_eV": -1.019, "nearest_neighbours_A": "1 Cu at 2.33, 2 Cu at 2.42, 1 Cu at 2.45, 2 W at 2.68", "distance_beyond_the_edge's_row_A": 1.48, "height_over_the_edge's_row_A": -0.12, "most_displaced_atom_of_the_slab": "Cu, by 1.20 Å, with its neighbours 1 Cu at 2.33, 2 Cu at 2.38, 2 W at 2.58 Å", "adatom's_Bader_charge_e": -0.11, "adatom's_Hirshfeld_moment_muB_along_the_top_layer's": 0.05, "change_in_the_work_function_eV": 0.11, "atoms_around_the_adatom_A": "Cu 0.00 0.00 0.00; Cu 0.00 -2.17 0.84; Cu -1.27 -0.22 -2.05; Cu 1.27 -0.22 -2.05; Cu 0.00 1.88 -1.57; W -2.27 -1.42 -0.12; W 2.27 -1.42 -0.12; Cu 0.00 -2.39 -2.17; Cu -2.52 1.83 -1.52; Cu 2.52 1.83 -1.53; Cu -1.29 -3.71 -0.44; Cu 1.29 -3.71 -0.44; Cu 0.00 0.78 -3.92"}, "saddle along the step's foot": {"energy_over_the_terrace_site_eV": -0.464, "nearest_neighbours_A": "1 Cu at 2.29, 1 W at 2.40", "distance_beyond_the_edge's_row_A": 2.35, "height_over_the_edge's_row_A": 0.02, "most_displaced_atom_of_the_slab": "Cu, by 0.18 Å", "adatom's_Bader_charge_e": -0.04, "adatom's_Hirshfeld_moment_muB_along_the_top_layer's": 0.0, "change_in_the_work_function_eV": 0.05, "adatom's_rough_share_of_the_motion_along_the_path": 0.94, "atoms_around_the_adatom_A": "Cu 0.00 0.00 0.00; Cu 0.00 1.13 -2.00; W 0.00 -2.38 -0.36; Cu 1.25 -1.08 -2.15; Cu -1.25 -1.08 -2.15; Cu -2.51 1.03 -1.84; Cu 2.51 1.03 -1.84; Cu -2.52 -2.33 -0.40; Cu 2.52 -2.33 -0.40; Cu 1.27 3.16 -1.51; Cu -1.27 3.16 -1.51; Cu 0.00 -0.07 -4.16"}}, "clean_surface": {"work_function_eV": {"PBEsol": 4.68, "r²SCAN+rVV10": 4.71, "RPBE": 4.42}, "largest_Hirshfeld_moment_of_an_atom_muB": {"PBEsol": 0.83, "r²SCAN+rVV10": 2.03, "RPBE": 1.76}}, "free_atom": {"moment_muB": {"PBEsol": 1.0, "r²SCAN+rVV10": 1.0, "RPBE": 1.0}}, "notes_on_the_results": {"doubts": ["At the site at the step's foot one of the slab's atoms has moved by 1.2 Å, so the adatom is partly embedded or the surface has buckled under it."]}, "run_times": ["r²SCAN+rVV10 relaxation of a bulk metal in the DFT code (1 atoms): 8 s on 8 vCPUs (AMD EPYC).", "r²SCAN+rVV10 relaxation of a clean slab (96 atoms): 1,415 s on 16 vCPUs (AMD EPYC).", "PBEsol relaxation of a bulk metal in the DFT code (1 atoms): 7 s on 8 vCPUs (AMD EPYC).", "PBEsol relaxation of a clean slab, 2 runs (96 atoms): 177 to 1,335 s each on 16 vCPUs (AMD EPYC, Intel Xeon).", "search for sites and paths on the learned potential PET-MAD-S v1.6.0 (97 atoms): 1,687 s on 8 vCPUs (AMD EPYC).", "PBEsol single points that steer the search in the DFT code, 15 runs (97 atoms): 248 to 762 s each on 16 vCPUs (AMD EPYC, Intel Xeon).", "search for sites and paths on the learned potential PET-MAD-S v1.6.0, corrected to the DFT points so far, 8 runs (97 atoms): 399 to 1,671 s each on 8 vCPUs (AMD EPYC, Intel Xeon).", "PBEsol points that settle a minimum, and its search for lower states, in the DFT code, 7 runs (97 atoms): 567 to 1,789 s each on 16 vCPUs (AMD EPYC, Intel Xeon).", "PBEsol points that settle a saddle, and its search for lower states, in the DFT code, 10 runs (97 atoms): 556 to 1,421 s each on 16 vCPUs (AMD EPYC, Intel Xeon).", "PBEsol single point of a clean slab, with the search for lower states, in the DFT code (96 atoms): 882 s on 16 vCPUs (AMD EPYC).", "PBEsol states of a free atom in the DFT code (1 atoms): 11 s on 8 vCPUs (AMD EPYC).", "PBEsol single points for the adatom's vibrations in the DFT code, 6 runs (97 atoms): 489 to 860 s each on 16 vCPUs (AMD EPYC).", "r²SCAN+rVV10 single point of a clean slab, with the search for lower states, in the DFT code (96 atoms): 973 s on 16 vCPUs (AMD EPYC).", "r²SCAN+rVV10 states of a free atom in the DFT code (1 atoms): 31 s on 8 vCPUs (AMD EPYC).", "r²SCAN+rVV10 points that settle a saddle, and its search for lower states, in the DFT code, 8 runs (97 atoms): 508 to 905 s each on 32 vCPUs (AMD EPYC, Intel Xeon).", "r²SCAN+rVV10 points that settle a minimum, and its search for lower states, in the DFT code, 3 runs (97 atoms): 471 to 1,434 s each on 32 vCPUs (AMD EPYC).", "r²SCAN+rVV10 single points that steer the search in the DFT code, 10 runs (97 atoms): 122 to 921 s each on 16 vCPUs (AMD EPYC, Intel Xeon).", "r²SCAN+rVV10 points that settle a saddle, and its search for lower states, in the DFT code, 3 runs (97 atoms): 1,442 to 2,450 s each on 16 vCPUs (AMD EPYC, Intel Xeon, Intel Xeon 6975P-C).", "r²SCAN+rVV10 points that settle a minimum, and its search for lower states, in the DFT code, 2 runs (97 atoms): 808 to 990 s each on 16 vCPUs (AMD EPYC).", "search for sites and paths on the learned potential PET-MAD-S v1.6.0, corrected to the DFT points so far (97 atoms): 414 s on 16 vCPUs (Intel Xeon).", "RPBE relaxation of a bulk metal in the DFT code (1 atoms): 6 s on 8 vCPUs (AMD EPYC).", "RPBE relaxation of a clean slab, 2 runs (96 atoms): 143 to 642 s each on 16 vCPUs (AMD EPYC).", "RPBE single point of a clean slab, with the search for lower states, in the DFT code (96 atoms): 784 s on 16 vCPUs (AMD EPYC).", "RPBE states of a free atom in the DFT code (1 atoms): 11 s on 8 vCPUs (AMD EPYC).", "RPBE points that settle a saddle, and its search for lower states, in the DFT code, 8 runs (97 atoms): 675 to 1,688 s each on 16 vCPUs (AMD EPYC, Intel Xeon).", "RPBE points that settle a minimum, and its search for lower states, in the DFT code, 3 runs (97 atoms): 682 to 1,486 s each on 16 vCPUs (AMD EPYC)."]}